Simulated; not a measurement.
{"formula": "CuAlS2", "space_group": "I-42d", "property": "surface energy and band edges", "of": {"face": "(1 0 1)", "terminations": ["Cu, with S at 0.59 Å and Cu at 1.18 Å beneath it as cut", "S, with Al at 0.56 Å, S at 1.15 Å and Al at 1.74 Å beneath it as cut"]}, "method": {"name": "r²SCAN on a slab, with HSE06 for the band edges that are marked so", "program": "dft", "known_error": "In our tests on ten faces, ionisation energies were on average 0.4 eV off in HSE06 and 0.8 in r²SCAN, and up to 1.1 and 1.7 too low (MgO), and seven faces' affinities 0.3 and 0.4 eV off on average, and up to 0.9 and 1.2; the surface energy is untested."}, "notes": ["The band edges are the crystal's own, and leave out the face's states in the gap, which either side may hold.", "The cut breaks 9.7 Cu–S (2.31 Å) and 3.2 Al–S (2.26 Å) bonds per nm², for the two new faces together.", "The slab's two sides differ, so its energy and stress are their means, and any pair of numbers is in the order of the terminations.", "The slab is bare and stoichiometric. A learned potential (PET-OMat) chose its cut and starting positions, from which r²SCAN relaxed it, with its middle held. A reconstruction may have been missed.", "The remaining notes are on the crystal's structure and ground state.", "r²SCAN puts Cu's and Ag's filled d levels too high, so such a compound's gap is typically 0.6 to 1.1 eV too narrow, and can close."], "caution": "Some of these results are doubtful; see the notes after them.", "values": {"mean_surface_energy_J_per_m2": 0.63, "ionisation_energy_eV": [5.42, 5.69], "electron_affinity_eV": [3.14, 3.4], "ionisation_energy_hse06_eV": [6.14, 6.39], "electron_affinity_hse06_eV": [2.98, 3.23], "empty_surface_states_below_conduction_bottom_eV": 0.14, "mean_tensile_surface_stress_averaged_over_directions_N_per_m": -0.2, "outer_atoms_move_out_from_slab_middle_A": [{"Cu": -0.85}, {"S": -0.01}]}, "structure": {"cell": {"a": 5.294, "c": 10.478}, "sites": [["Cu", "4a", 0, 0, 0], ["Al", "4b", 0, 0, 0.5], ["S", "8d", 0.2568, 0.25, 0.125]], "relaxed_in": "r²SCAN", "starting_structure": "a measured one from the Crystallography Open Database", "slab": {"atoms": 40, "thickness_A": 23.6, "surface_cell": {"a": 5.29, "b": 6.44, "gamma": 114.3}}}, "ground_state": {"method": "r²SCAN", "program": "dft", "energy_above_hull_meV_per_atom": 0, "magnetic_order": "none"}, "notes_on_the_results": {"notes": ["Relaxing moves Cu atoms by up to 1.0 Å, so the values are of a face that has rearranged, and may no longer end as it was cut."]}, "run_times": {"this_property": ["The learned potential PET-OMat, first guess at the structure, which DFT may not use (8 atoms): 15 s on 4 vCPUs (AMD EPYC).", "The learned potential PET-OMat, screening and relaxations of candidate slabs, 3 runs (at most 128 atoms): from 35 s (1 face) to 4.0 min (13 faces) on 16 vCPUs, summing to 5.6 min.", "r²SCAN relaxation in a fixed cell, 6 runs (cell with vacuum): from 49 s (24 atoms, 9 k-points, 5 steps) to 4.2 min (72 atoms, 8 k-points, 5 steps) on 16 vCPUs, summing to 12 min.", "r²SCAN single point, 7 runs: from 16 s (8 atoms, 112 k-points) to 2.2 min (48 atoms, 3 k-points, cell with vacuum) on 4 vCPUs (Intel Xeon), summing to 6.0 min.", "r²SCAN single point, 6 runs (cell with vacuum): from 21 s (24 atoms, 16 k-points) to 95 s (72 atoms, 8 k-points) on 16 vCPUs (AMD EPYC), summing to 4.0 min.", "r²SCAN single point with band energies, 3 runs (cell with vacuum): from 70 s (40 atoms, 16 k-points, bands at 20 k-points) to 4.3 min (72 atoms, 8 k-points, bands at 18 k-points) on 16 vCPUs (AMD EPYC), summing to 6.7 min.", "r²SCAN single point with band energies (8 atoms, 75 k-points, bands at 1 k-point): 11 s on 4 vCPUs (Intel Xeon).", "HSE06 single point with band energies (8 atoms, 75 k-points, bands at 2 k-points): 15 s on 16 vCPUs (AMD EPYC).", "HSE06 single point, 3 runs (cell with vacuum): from 73 s (24 atoms, 4 k-points) to 12 min (48 atoms, 3 k-points) on 16 vCPUs, summing to 16 min.", "Together these used 12 vCPU-hours.", "These runs were for 3 cuts of its faces together."]}}